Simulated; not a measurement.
{"formula": "Bi12GeO20", "space_group": "I23", "property": "point defect", "of": {"defect": "interstitial H"}, "method": {"name": "r²SCAN supercell at one k-point, searched from several starting structures in PBEsol, corrected for its size, and set against HSE06's band edges", "program": "VASP 6.6.1, with our DFT code for the band edges and the permittivity, and pydefect 0.10.1 for the correction", "known_error": "Hydrogen's levels were 0.07 eV from measured ones on average in eight semiconductors, though in wide gaps it came out deep where a shallow state is also seen; formation energies were 0.5 eV off for Schottky and Frenkel pairs, nearly all in halides, and a like calculation of neutral oxygen vacancies was 0.8 eV off."}, "notes": ["Charges from +1 to −1 were calculated, in a supercell of 66 atoms whose images lie 10.2 Å apart. There, at one mean-value k-point, away from Γ, VASP relaxed ten defect structures with PBEsol, and then, with r²SCAN, the best at each charge that the defect held. A relaxation stops, often at its first step in the second functional, once it is predicted to gain under 4 meV more in the first or 8 meV in the second, and that gain is counted. One that runs out of steps may have up to 50 meV left. The size correction (after Kumagai and Oba) uses a static permittivity of 37.", "Only its likeliest places were calculated, so a lower one may have been missed. Only the nearest neighbours are listed, so longer bonds may be left out. In such a compound of Bi, HSE06's gap may be too wide as well as too narrow, and the levels' depths err with it. The edges' error also passes into the formation energies of charged states, and of those with a shallow or localised carrier.", "The remaining notes are on the crystal's structure and ground state.", "With spin–orbit coupling a gap in r²SCAN is usually too narrow, so it needn't be nearer the real one than the gap without."], "caution": "The crystal's structure or ground state is in some doubt; see the notes after the results.", "structure": {"cell": {"a": 10.191}, "sites": [["Bi", "24f", 0.0165, 0.1762, 0.6813], ["Ge", "2a", 0, 0, 0], ["O", "8c", 0.1004, 0.1004, 0.1004], ["O", "8c", 0.3049, 0.3049, 0.3049], ["O", "24f", 0.0127, 0.3663, 0.2514]], "relaxed_in": "r²SCAN", "starting_structure": "a measured one from the Crystallography Open Database"}, "values": {"host_band_gap_eV": 3.62, "stable_charges": [1, -1], "transition_levels": [{"charges": "+1/-1", "above_valence_band_eV": 2.9, "below_conduction_band_eV": 0.73}], "formation_energy_with_fermi_level_at_valence_band_top_eV": {"+1": -1.55, "-1": 4.24}, "formation_energy_with_fermi_level_in_mid_gap_eV": 0.26, "growth_for_these_energies": {"favours_the_defect": "most", "chemical_potentials_from_elements_at_0_K_eV": {"H": -0.71}, "in_equilibrium_with": ["H₂ gas at 1000 K and 1 bar"]}}, "ground_state": {"method": "r²SCAN", "program": "our DFT code", "energy_above_hull_meV_per_atom": 0, "magnetic_order": "none"}, "notes_on_the_results": {"notes": ["Aligned by the mean electrostatic potential, HSE06's valence-band top lies 0.51 eV below r²SCAN's, and its conduction-band bottom 0.20 eV above r²SCAN's, whose gap is 2.91 eV with the supercell's settings. These values leave out spin–orbit coupling, which narrows the ground state's gap by 0.32 eV. Unless it is said below, a deep level stays put while those edges move, so its depth changes by that edge's shift.", "The level (+1/−1) takes more than one electron at once (negative U), and there the charge 0 lies 0.72 eV higher by a hydrogen-like estimate.", "At a charge of +1, it has 1 O at 0.98 Å. At a charge of −1, it has 4 Bi at 2.48 Å and 8 O at 2.90 Å.", "H₂ is taken as no richer than at 1000 K and 1 bar, and all else is at 0 K. Steam and hydrogen's other gaseous compounds are counted only as solids at 0 K, so in a crystal that hydrogen reduces easily the true formation energy is higher. With the Fermi level less than 1.55 eV above the valence-band top its energy is below zero, so it would form until it had pushed the Fermi level back.", "The remaining notes are on the crystal's structure and ground state.", "The ground state's band edges weren't searched for again with spin–orbit coupling, so its gap with that may be too wide.", "Without spin–orbit coupling, a wide gap in r²SCAN of an oxide of Bi is typically within about 10% of the measured edge of absorption."]}, "run_times": {"this_property": ["Our DFT code, r²SCAN single point (33 atoms, 5×5×5 k-mesh): 55 s on 4 vCPUs (Intel Xeon 6975P-C).", "Our DFT code, HSE06 single point with band energies (33 atoms, 3×3×3 k-mesh, bands at 2 k-points): 2.7 min on 16 vCPUs (Intel Xeon).", "Our DFT code, r²SCAN single point with band energies (33 atoms, 32 k-points, bands at 4 k-points): 27 s on 4 vCPUs (AMD EPYC).", "Our DFT code, r²SCAN DFPT Γ-point phonons, permittivity and Born charges with their ground state (33 atoms, 3×3×3 k-mesh, further k-points of its own for the field's response): 2.0 min on 16 vCPUs (AMD EPYC).", "pydefect, finite-size charge corrections, 13 runs: 2 to 3 s each on 4 vCPUs (AMD EPYC), summing to 31 s.", "Its runs, timed or not, include those on the perfect crystal, and any on an element, but not those behind its hull of competing phases."]}}